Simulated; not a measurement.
{"formula": "MgH2Se2O8", "space_group": "P2_1/c", "property": "band gap", "method": {"name": "HSE06, without phonons or spin–orbit coupling, but for the values that name the coupling", "program": "dft"}, "values": {"band_gap_eV": 5.76, "gap_type": "direct", "valence_top_at": "Γ", "conduction_bottom_at": "Γ", "least_direct_gap_eV": 5.76, "band_gap_with_spin_orbit_eV": 5.77}, "structure": {"cell": {"a": 5.096, "b": 8.629, "c": 8.284, "beta": 118.62}, "sites": [["Mg", "2a", 0, 0, 0], ["H", "4e", 0.4318, 0.0111, 0.6408], ["Se", "4e", 0.3322, 0.6819, 0.2806], ["O", "4e", 0.0505, 0.6295, 0.3068], ["O", "4e", 0.3067, 0.6366, 0.7183], ["O", "4e", 0.3118, 0.5856, 0.0928], ["O", "4e", 0.3458, 0.1468, 0.0419]], "relaxed_in": "r²SCAN", "starting_structure": "a measured one from the Crystallography Open Database"}, "ground_state": {"method": "r²SCAN", "program": "dft", "energy_above_hull_meV_per_atom": 9, "band_gap_eV": 4.41, "magnetic_order": "none"}, "notes_on_the_results": {"notes": ["The gap with spin–orbit coupling is HSE06's, plus the 0.01 eV that the coupling adds to the gap in r²SCAN on this structure."], "on_the_method": {"known_error": "In our tests on crystals other than halides to which it gave 4 to 6 eV, HSE06 missed 14 measured band gaps by 0.4 eV on average, nearly always too narrow, and 28 edges of absorption by as much, either way."}}, "run_times": {"this_property": ["HSE06 single point with band energies (26 atoms, 20 k-points, bands at 6 k-points): 26 s on 16 vCPUs (AMD EPYC).", "r²SCAN+SOC single point with band energies (26 atoms, 36 k-points, with a search for the band edges over many further k-points): 20 s on 16 vCPUs (AMD EPYC).", "Together these used 12 vCPU-minutes.", "Of these, the runs added for a study of the band edges with spin–orbit coupling (methods run: r²SCAN+SOC) used 5.3 vCPU-minutes.", "A calculation may also rest on runs that weren't added for it."]}}